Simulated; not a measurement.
{"series": "The ions of ZnH₂₋ₙEtₙ, in the gas", "what_changes": "the number of H ligands that Et replaces, n", "about": "These values are gathered from the members' own records, and the series may have further members that aren't given here. A pair of members is compared in the methods that have both. The methods disagree on it if two put it in opposite orders, each by more than any stated margin, and it's otherwise too close to tell if one is within that margin. Signs are counted likewise. A percentage is null where the mean size is within the margin. Agreement between methods doesn't show that they're right.", "quantities": [{"quantity": "the vertical ionisation energy, in eV", "methods_and_checks": ["Single points in PySCF, in a triple-zeta basis with diffuse functions (quadruple zeta for CCSD(T)), on ωB97X-D3(BJ) structures, with a shared spin–orbit shift and, unless the value is vertical, zero-point energy. A member may never have been made. The check that follows covers only the members that are marked as within it. On 58 measured vertical ionisation energies of main-group molecules (all closed-shell, and mostly halides, hydrides and organics), ωB97M-V is off by a mean of 0.14 eV (1.3%), which passes the limit of 3% that was set beforehand, as do its trends."], "members": [{"member": "ZnH2", "ωB97M-V": 10.88, "PBE0-D3(BJ)": 10.65, "r²SCAN-D4": 10.68, "B2GP-PLYP-D3(BJ)": 10.71, "CCSD(T)": 10.8}, {"member": "ZnHEt", "ωB97M-V": 9.42, "PBE0-D3(BJ)": 9.22, "r²SCAN-D4": 9.14, "B2GP-PLYP-D3(BJ)": 9.38, "CCSD(T)": 9.45}, {"member": "ZnEt2", "note": "It's within the check.", "ωB97M-V": 8.7, "PBE0-D3(BJ)": 8.4, "r²SCAN-D4": 8.28, "B2GP-PLYP-D3(BJ)": 8.59, "CCSD(T)": 8.71}], "agreement": {"margin": 0.05, "all methods": {"on_each_member's_sign": {"agree": 3, "disagree": 0}, "on_each_pair's_order": {"agree": 3, "disagree": 0}}, "PBE0-D3(BJ) against ωB97M-V": {"on_each_member's_sign": {"agree": 3, "disagree": 0}, "on_each_pair's_order": {"agree": 3, "disagree": 0}, "mean_difference": -0.243, "mean_absolute_difference_as_percent_of_the_mean_size": 2.5, "mean_absolute_difference_in_changes_between_members_as_percent_of_their_mean_size": 4.6}, "r²SCAN-D4 against ωB97M-V": {"on_each_member's_sign": {"agree": 3, "disagree": 0}, "on_each_pair's_order": {"agree": 3, "disagree": 0}, "mean_difference": -0.3, "mean_absolute_difference_as_percent_of_the_mean_size": 3.1, "mean_absolute_difference_in_changes_between_members_as_percent_of_their_mean_size": 10.1}, "B2GP-PLYP-D3(BJ) against ωB97M-V": {"on_each_member's_sign": {"agree": 3, "disagree": 0}, "on_each_pair's_order": {"agree": 3, "disagree": 0}, "mean_difference": -0.107, "mean_absolute_difference_as_percent_of_the_mean_size": 1.1, "mean_absolute_difference_in_changes_between_members_as_percent_of_their_mean_size": 6.0}, "CCSD(T) against ωB97M-V": {"on_each_member's_sign": {"agree": 3, "disagree": 0}, "on_each_pair's_order": {"agree": 3, "disagree": 0}, "mean_difference": -0.0133, "mean_absolute_difference_as_percent_of_the_mean_size": 0.4, "mean_absolute_difference_in_changes_between_members_as_percent_of_their_mean_size": 5.0}}}, {"quantity": "the adiabatic ionisation energy, in eV", "methods_and_checks": ["Single points in PySCF, in a triple-zeta basis with diffuse functions (quadruple zeta for CCSD(T)), on ωB97X-D3(BJ) structures, with a shared spin–orbit shift and, unless the value is vertical, zero-point energy. A member may never have been made. Each ion has the lowest form that any start reached. Other isomers weren't searched for, and may lie lower. The check that follows covers only the members that are marked as within it. On 34 measured adiabatic ionisation energies of main-group molecules (mostly small hydrides, halides and alkyls, and none of Ga, In, Sn or Zn), ωB97M-V is off by a mean of 0.16 eV (1.6%), which passes the limit of 3% that was set beforehand, as do its trends."], "members": [{"member": "ZnH2", "ωB97M-V": 10.63, "PBE0-D3(BJ)": 10.42, "r²SCAN-D4": 10.46, "B2GP-PLYP-D3(BJ)": 10.5, "CCSD(T)": 10.62}, {"member": "ZnHEt", "ωB97M-V": 8.78, "PBE0-D3(BJ)": 8.65, "r²SCAN-D4": 8.6, "B2GP-PLYP-D3(BJ)": 8.77, "CCSD(T)": 8.86}, {"member": "ZnEt2", "ωB97M-V": 8.19, "PBE0-D3(BJ)": 7.91, "r²SCAN-D4": 7.81, "B2GP-PLYP-D3(BJ)": 8.09, "CCSD(T)": 8.22}], "agreement": {"margin": 0.05, "all methods": {"on_each_member's_sign": {"agree": 3, "disagree": 0}, "on_each_pair's_order": {"agree": 3, "disagree": 0}}, "PBE0-D3(BJ) against ωB97M-V": {"on_each_member's_sign": {"agree": 3, "disagree": 0}, "on_each_pair's_order": {"agree": 3, "disagree": 0}, "mean_difference": -0.207, "mean_absolute_difference_as_percent_of_the_mean_size": 2.2, "mean_absolute_difference_in_changes_between_members_as_percent_of_their_mean_size": 6.1}, "r²SCAN-D4 against ωB97M-V": {"on_each_member's_sign": {"agree": 3, "disagree": 0}, "on_each_pair's_order": {"agree": 3, "disagree": 0}, "mean_difference": -0.243, "mean_absolute_difference_as_percent_of_the_mean_size": 2.6, "mean_absolute_difference_in_changes_between_members_as_percent_of_their_mean_size": 8.6}, "B2GP-PLYP-D3(BJ) against ωB97M-V": {"on_each_member's_sign": {"agree": 3, "disagree": 0}, "on_each_pair's_order": {"agree": 3, "disagree": 0}, "mean_difference": -0.08, "mean_absolute_difference_as_percent_of_the_mean_size": 0.9, "mean_absolute_difference_in_changes_between_members_as_percent_of_their_mean_size": 4.9}, "CCSD(T) against ωB97M-V": {"on_each_member's_sign": {"agree": 3, "disagree": 0}, "on_each_pair's_order": {"agree": 3, "disagree": 0}, "mean_difference": 0.0333, "mean_absolute_difference_as_percent_of_the_mean_size": 0.4, "mean_absolute_difference_in_changes_between_members_as_percent_of_their_mean_size": 3.7}}}, {"quantity": "the peak of the total cross section for ionisation by electrons, in Å²", "methods_and_checks": ["The binary-encounter-Bethe (BEB) model, on PySCF's Hartree–Fock orbitals with its threshold moved to DFT's ionisation energy, or on G₀W₀'s levels from ωB97X-D3(BJ). Both have core potentials beyond Ne. On 13 measured peak cross sections of main-group molecules (etchants, CO2 and halides of Si, Ga, Ge and Sn), BEB on Hartree–Fock's levels is off by a mean of 1.54 Å² (20.6%), and it misses the limits that were set beforehand (20% in values, 50% in their differences, and 85% of those with the right sign). On those 13, BEB on G₀W₀'s levels is off by 22.7%, and misses the limits too. On 7 more (alcohols, oxides of nitrogen and C2H2), which are too few to judge, the two are off by 12.5% and 20.6%, or 16.1% and 19.5% with a rough value for SiMe4."], "members": [{"member": "ZnH2", "BEB on Hartree–Fock's levels": 3.86, "BEB on G₀W₀'s levels": 4.09}, {"member": "ZnHEt", "BEB on Hartree–Fock's levels": 9.0, "BEB on G₀W₀'s levels": 9.68}, {"member": "ZnEt2", "BEB on Hartree–Fock's levels": 14.4, "BEB on G₀W₀'s levels": 15.6}], "agreement": {"BEB on G₀W₀'s levels against BEB on Hartree–Fock's levels": {"on_each_member's_sign": {"agree": 3, "disagree": 0}, "on_each_pair's_order": {"agree": 3, "disagree": 0}, "mean_difference": 0.703, "mean_absolute_difference_as_percent_of_the_mean_size": 7.7, "mean_absolute_difference_in_changes_between_members_as_percent_of_their_mean_size": 9.2}}}, {"quantity": "the mean static electronic polarisability, in Å³", "methods_and_checks": ["ωB97M-V without its VV10 term, in PySCF, with all electrons in x2c-TZVPPall and diffuse functions. The polarisability is the electronic part alone, from the dipole in small static fields. The check that follows covers only the members that are marked as within it. On 16 measured polarisabilities (of hydrides, halides, three metallocenes and OsO4), ωB97M-V is off by a mean of 0.31 Å³ (3.6%), which passes the limit of 6% that was set beforehand, as do its trends."], "members": [{"member": "ZnH2", "ωB97M-V": 4.28}, {"member": "ZnHEt", "ωB97M-V": 7.9}, {"member": "ZnEt2", "ωB97M-V": 11.6}]}]}